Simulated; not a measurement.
{"series": "Ions by the loss of H from SnH₃₋ₙClₙ, in the gas", "what_changes": "the number of H ligands that Cl replaces, n", "about": "These values are gathered from the members' own records, and the series may have further members that aren't given here. A pair of members is compared in the methods that have both. The methods disagree on it if two put it in opposite orders, each by more than any stated margin, and it's otherwise too close to tell if one is within that margin. Signs are counted likewise. A percentage is null where the mean size is within the margin. Agreement between methods doesn't show that they're right.", "quantities": [{"quantity": "the threshold at 0 K of dissociative attachment, with the electron on what is lost, in eV", "methods_and_checks": ["A threshold is the least energy that an electron has to bring for the parts at rest, with no barrier or resonance calculated, and a negative one means that the step gives out energy. Single points in PySCF, in a triple-zeta basis with diffuse functions (quadruple zeta for CCSD(T)), on ωB97X-D3(BJ) structures, with a shared spin–orbit shift and, unless the value is vertical, zero-point energy. A member may never have been made. Each ion has the lowest form that any start reached. Other isomers weren't searched for, and may lie lower. Thresholds of attachment aren't checked against measurements."], "members": [{"member": "e⁻ + SnH3 → SnH2 + H⁻", "ωB97M-V": 1.27, "PBE0-D3(BJ)": 1.45, "r²SCAN-D4": 1.48, "B2GP-PLYP-D3(BJ)": 1.43, "CCSD(T)": 1.29}, {"member": "e⁻ + SnH2Cl → SnHCl + H⁻", "ωB97M-V": 0.83, "PBE0-D3(BJ)": 0.99, "r²SCAN-D4": 1.01, "B2GP-PLYP-D3(BJ)": 0.96, "CCSD(T)": 0.83}, {"member": "e⁻ + SnHCl2 → SnCl2 + H⁻", "ωB97M-V": 0.28, "PBE0-D3(BJ)": 0.44, "r²SCAN-D4": 0.45, "B2GP-PLYP-D3(BJ)": 0.38, "CCSD(T)": 0.28}], "agreement": {"margin": 0.05, "all methods": {"on_each_member's_sign": {"agree": 3, "disagree": 0}, "on_each_pair's_order": {"agree": 3, "disagree": 0}}, "PBE0-D3(BJ) against ωB97M-V": {"on_each_member's_sign": {"agree": 3, "disagree": 0}, "on_each_pair's_order": {"agree": 3, "disagree": 0}, "mean_difference": 0.167, "mean_absolute_difference_as_percent_of_the_mean_size": 21.0, "mean_absolute_difference_in_changes_between_members_as_percent_of_their_mean_size": 2.0}, "r²SCAN-D4 against ωB97M-V": {"on_each_member's_sign": {"agree": 3, "disagree": 0}, "on_each_pair's_order": {"agree": 3, "disagree": 0}, "mean_difference": 0.187, "mean_absolute_difference_as_percent_of_the_mean_size": 23.5, "mean_absolute_difference_in_changes_between_members_as_percent_of_their_mean_size": 4.0}, "B2GP-PLYP-D3(BJ) against ωB97M-V": {"on_each_member's_sign": {"agree": 3, "disagree": 0}, "on_each_pair's_order": {"agree": 3, "disagree": 0}, "mean_difference": 0.13, "mean_absolute_difference_as_percent_of_the_mean_size": 16.4, "mean_absolute_difference_in_changes_between_members_as_percent_of_their_mean_size": 6.1}, "CCSD(T) against ωB97M-V": {"on_each_member's_sign": {"agree": 3, "disagree": 0}, "on_each_pair's_order": {"agree": 3, "disagree": 0}, "mean_difference": 0.00667, "mean_absolute_difference_as_percent_of_the_mean_size": 0.8, "mean_absolute_difference_in_changes_between_members_as_percent_of_their_mean_size": 2.0}}}, {"quantity": "the threshold at 0 K of dissociative ionisation, in eV", "methods_and_checks": ["A threshold is the least energy that an electron has to bring for the parts at rest, with no barrier or resonance calculated, and a negative one means that the step gives out energy. Single points in PySCF, in a triple-zeta basis with diffuse functions (quadruple zeta for CCSD(T)), on ωB97X-D3(BJ) structures, with a shared spin–orbit shift and, unless the value is vertical, zero-point energy. A member may never have been made. Each ion has the lowest form that any start reached. Other isomers weren't searched for, and may lie lower. The check that follows covers only the members that are marked as within it. On 16 measured thresholds of dissociative ionisation (of halomethanes, three hydrides and three carbonyls), ωB97M-V is off by a mean of 0.25 eV (2.1%), which passes the limit of 3% that was set beforehand, as do its trends."], "members": [{"member": "e⁻ + SnH3 → SnH2⁺ (as loosely held pieces) + H + 2 e⁻", "note": "SnH2⁺ has 2 stretched or broken Sn–H bonds (2.47 Å) and 1 new H–H contact at a bonding distance (0.76 Å). Without the long bonds, its pieces are Sn (Hirshfeld charge +0.86) and H2 (Hirshfeld charge +0.14). So this value isn't comparable with an intact ion's.", "ωB97M-V": 9.75, "PBE0-D3(BJ)": 9.78, "r²SCAN-D4": 9.97, "B2GP-PLYP-D3(BJ)": 9.56, "CCSD(T)": 9.76}, {"member": "e⁻ + SnH2Cl → SnHCl⁺ (rearranged) + H + 2 e⁻", "note": "SnHCl⁺ has 1 stretched or broken Sn–H bond (3.25 Å) and 1 new Cl–H contact at a bonding distance (1.29 Å). So this value isn't comparable with an intact ion's.", "ωB97M-V": 10.08, "PBE0-D3(BJ)": 10.07, "r²SCAN-D4": 10.29, "B2GP-PLYP-D3(BJ)": 9.94, "CCSD(T)": 10.11}, {"member": "e⁻ + SnHCl2 → SnCl2⁺ + H + 2 e⁻", "ωB97M-V": 10.99, "PBE0-D3(BJ)": 10.87, "r²SCAN-D4": 10.95, "B2GP-PLYP-D3(BJ)": 10.86, "CCSD(T)": 11.0}], "agreement": {"margin": 0.05, "all methods": {"on_each_member's_sign": {"agree": 3, "disagree": 0}, "on_each_pair's_order": {"agree": 3, "disagree": 0}}, "PBE0-D3(BJ) against ωB97M-V": {"on_each_member's_sign": {"agree": 3, "disagree": 0}, "on_each_pair's_order": {"agree": 3, "disagree": 0}, "mean_difference": -0.0333, "mean_absolute_difference_as_percent_of_the_mean_size": 0.5, "mean_absolute_difference_in_changes_between_members_as_percent_of_their_mean_size": 12.1}, "r²SCAN-D4 against ωB97M-V": {"on_each_member's_sign": {"agree": 3, "disagree": 0}, "on_each_pair's_order": {"agree": 3, "disagree": 0}, "mean_difference": 0.13, "mean_absolute_difference_as_percent_of_the_mean_size": 1.5, "mean_absolute_difference_in_changes_between_members_as_percent_of_their_mean_size": 21.0}, "B2GP-PLYP-D3(BJ) against ωB97M-V": {"on_each_member's_sign": {"agree": 3, "disagree": 0}, "on_each_pair's_order": {"agree": 3, "disagree": 0}, "mean_difference": -0.153, "mean_absolute_difference_as_percent_of_the_mean_size": 1.5, "mean_absolute_difference_in_changes_between_members_as_percent_of_their_mean_size": 4.8}, "CCSD(T) against ωB97M-V": {"on_each_member's_sign": {"agree": 3, "disagree": 0}, "on_each_pair's_order": {"agree": 3, "disagree": 0}, "mean_difference": 0.0167, "mean_absolute_difference_as_percent_of_the_mean_size": 0.2, "mean_absolute_difference_in_changes_between_members_as_percent_of_their_mean_size": 1.6}}}, {"quantity": "the threshold at 0 K of dissociative attachment, with the electron on what remains, in eV", "methods_and_checks": ["A threshold is the least energy that an electron has to bring for the parts at rest, with no barrier or resonance calculated, and a negative one means that the step gives out energy. Single points in PySCF, in a triple-zeta basis with diffuse functions (quadruple zeta for CCSD(T)), on ωB97X-D3(BJ) structures, with a shared spin–orbit shift and, unless the value is vertical, zero-point energy. A member may never have been made. Each ion has the lowest form that any start reached. Other isomers weren't searched for, and may lie lower. Thresholds of attachment aren't checked against measurements."], "members": [{"member": "e⁻ + SnH3 → SnH2⁻ + H", "ωB97M-V": 0.9, "PBE0-D3(BJ)": 0.8, "r²SCAN-D4": 0.81, "B2GP-PLYP-D3(BJ)": 0.83, "CCSD(T)": 0.84}, {"member": "e⁻ + SnH2Cl → SnHCl⁻ + H", "ωB97M-V": 0.19, "PBE0-D3(BJ)": 0.13, "r²SCAN-D4": 0.16, "B2GP-PLYP-D3(BJ)": 0.09, "CCSD(T)": 0.14}, {"member": "e⁻ + SnHCl2 → SnCl2⁻ + H", "ωB97M-V": -0.55, "PBE0-D3(BJ)": -0.59, "r²SCAN-D4": -0.53, "B2GP-PLYP-D3(BJ)": -0.67, "CCSD(T)": -0.58}], "agreement": {"margin": 0.05, "all methods": {"on_each_member's_sign": {"agree": 3, "disagree": 0}, "on_each_pair's_order": {"agree": 3, "disagree": 0}}, "PBE0-D3(BJ) against ωB97M-V": {"on_each_member's_sign": {"agree": 3, "disagree": 0}, "on_each_pair's_order": {"agree": 3, "disagree": 0}, "mean_difference": -0.0667, "mean_absolute_difference_as_percent_of_the_mean_size": 12.2, "mean_absolute_difference_in_changes_between_members_as_percent_of_their_mean_size": 4.1}, "r²SCAN-D4 against ωB97M-V": {"on_each_member's_sign": {"agree": 3, "disagree": 0}, "on_each_pair's_order": {"agree": 3, "disagree": 0}, "mean_difference": -0.0333, "mean_absolute_difference_as_percent_of_the_mean_size": 8.5, "mean_absolute_difference_in_changes_between_members_as_percent_of_their_mean_size": 7.6}, "B2GP-PLYP-D3(BJ) against ωB97M-V": {"on_each_member's_sign": {"agree": 3, "disagree": 0}, "on_each_pair's_order": {"agree": 3, "disagree": 0}, "mean_difference": -0.0967, "mean_absolute_difference_as_percent_of_the_mean_size": 17.7, "mean_absolute_difference_in_changes_between_members_as_percent_of_their_mean_size": 3.4}, "CCSD(T) against ωB97M-V": {"on_each_member's_sign": {"agree": 3, "disagree": 0}, "on_each_pair's_order": {"agree": 3, "disagree": 0}, "mean_difference": -0.0467, "mean_absolute_difference_as_percent_of_the_mean_size": 8.5, "mean_absolute_difference_in_changes_between_members_as_percent_of_their_mean_size": 2.1}}}]}